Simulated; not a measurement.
{"pair": "O–Rh", "atomic_numbers": [8, 45], "series": ["Short-range repulsion between O and another atom", "Short-range repulsion between Rh and another atom"], "about": "The energy of two neutral atoms as they're pushed together, over that of the separate atoms in the same method. It sets how an ion scatters and slows in plasma etching, sputtering and implantation. Each value is that of the lowest electronic state found with the nuclei at rest. A real collision can be too fast to stay in that state, and can eject electrons, and in a solid the neighbours change the last few eV.", "method": "All-electron calculations in PySCF, spin-unrestricted, with scalar relativity (spin-free X2C), Gaussian nuclei, density fitting and no spin–orbit coupling. The basis is Dyall's uncontracted all-electron triple-zeta one, to which we added even-tempered diffuse functions, and d and f functions in its gaps. It has no counterpoise correction. Of the functionals, r²SCAN is the main one, and only ωB97M-V has a term for dispersion.", "search": "At each distance r²SCAN searched the spins and the numbers of filled σ, π, δ and φ orbitals, in the like double-zeta basis, with real orbitals and the symmetry C2v. It moved one electron at a time, tried the neighbouring distances' configurations and orbitals, and tried opposite spins on the two atoms. The other methods ranked up to twelve of its configurations within 2 eV of its lowest, in that basis. Its own lowest few and each of theirs were then run in the triple-zeta basis, where each method gives its lowest. They all start from r²SCAN's orbitals, so they can miss a state that it puts higher or lacks, as where Hartree–Fock would part the two spins further, or slide into another of the same symmetry. No solution's stability was tested, so one may be a saddle point, and too high. For each free atom, up to eight within 2 eV were run in every method. A d-block atom was also run from every high-spin filling of its s and d orbitals, and of their hybrids. Under about 100 eV, Hartree–Fock then made a like search of its own for the pair, and gives the lower of its two results. MP2 and CCSD(T) weren't run on that search's states.", "correlated_methods": "CCSD(T) is unrestricted MP2 in the triple-zeta basis, plus the difference between CCSD(T) and MP2 in the double-zeta one, without its highest empty orbitals. For the pair it's the lowest over the configurations that are lowest in r²SCAN, ωB97M-V or MP2. A run with an amplitude over 0.6 has broken down, and isn't counted, for the pair or for an atom. CCSD(T) also needs the same Hartree–Fock determinant in both bases. So under 100 eV it isn't given where a jump in the difference between their MP2 correlation energies suggests otherwise, as at about 0.2% of points. MP2 and CCSD(T) correlate the outer 33 of the 53 electrons, and are given only at distances where a gap still lies between those and the rest. In MP2 tests of four heavy pairs that freeze shallow shells, that raised the repulsion by up to 4% at 20 to 110 eV, and by up to 16% at a few eV.", "formulas": "ZBL, Kr–C and Molière aren't calculations of this pair. They're the general screened Coulomb formulas that simulators of sputtering and implantation use, with the last two on Firsov's screening length, as in SDTrimSP's manual (Mutzke et al., report IPP 2019-02).", "numerical_checks": "A sample of 89 pairs was searched again, about twice as widely. Atoms with open d shells are the hardest to search, and there is one such atom in 39 of those pairs, and two in 14. Of the sample's 1845 distances, the second search was over 0.05 eV lower at 5 (at worst by 0.08 eV, for Mg–La at 2.2 Å, or 4% of its energy of 2.11 eV), and the first at 4 (at worst by 0.12 eV, for Br–Zr at 2 Å, or 7.1% of its energy of -1.67 eV). At 24 test geometries of 12 pairs, a much finer grid, exact integrals on the same density, and dropping fewer nearly dependent functions each moved r²SCAN's repulsion by at most 0.004 eV, and at most 0.7%.", "lab_check": "This sort of pair hasn't been checked against measurements, which we have only for pairs of noble gases. Pairs of noble gases missed our check against 26 curves of 14 pairs, which were fitted to the scattering of fast beams between 1954 and 1974, and mostly come from one review (Leonas, Sov. Phys. Usp. 15, 266 (1973)). At the middles of those curves, from 0.4 to 78 eV, r²SCAN's closest approach is off by a mean 5.4% (the mark was 5%, the signed mean is +3.7% and the worst 13%), CCSD(T)'s by 5.4% and the ZBL formula's by 9.7%. In its changes between pairs, of a mean 0.61 Å, r²SCAN is off by 21% (the mark was a third), with the right sign in 219 of the 222 over 0.1 Å.", "free_atoms_in_r²SCAN": {"O": {"spin": 2, "highest_filled_level_eV": -7.9}, "Rh": {"spin": 3, "highest_filled_level_eV": -4.94, "spin_in_other_methods": {"LDA": 1, "MP2": 1}}}, "energies_eV": [{"distance_Å": 0.15, "r²SCAN": 11751.6, "LDA": 11739.5, "PBE0": 11749.2, "ωB97M-V": 11751.7, "Hartree–Fock": 11756.6, "ZBL": 11874.8, "Kr–C": 11700.7, "Molière": 11230.9}, {"distance_Å": 0.2, "r²SCAN": 6862.6, "LDA": 6851.8, "PBE0": 6861.7, "ωB97M-V": 6863.9, "Hartree–Fock": 6871.0, "ZBL": 6808.3, "Kr–C": 6738.0, "Molière": 6524.0}, {"distance_Å": 0.25, "r²SCAN": 4275.5, "LDA": 4266.5, "PBE0": 4274.6, "ωB97M-V": 4276.3, "Hartree–Fock": 4281.4, "ZBL": 4240.2, "Kr–C": 4233.1, "Molière": 4173.3}, {"distance_Å": 0.3, "r²SCAN": 2783.3, "LDA": 2775.5, "PBE0": 2782.5, "ωB97M-V": 2783.8, "Hartree–Fock": 2787.6, "MP2": 2784.1, "CCSD(T)": 2784.8, "ZBL": 2792.2, "Kr–C": 2813.4, "Molière": 2849.3}, {"distance_Å": 0.35, "r²SCAN": 1892.7, "LDA": 1885.7, "PBE0": 1892.1, "ωB97M-V": 1893.2, "Hartree–Fock": 1896.3, "MP2": 1892.9, "CCSD(T)": 1893.5, "ZBL": 1916.0, "Kr–C": 1945.5, "Molière": 2036.7}, {"distance_Å": 0.4, "r²SCAN": 1339.7, "LDA": 1333.4, "PBE0": 1339.2, "ωB97M-V": 1340.4, "Hartree–Fock": 1343.0, "MP2": 1339.8, "CCSD(T)": 1340.5, "ZBL": 1357.8, "Kr–C": 1386.3, "Molière": 1504.7}, {"distance_Å": 0.45, "r²SCAN": 977.5, "LDA": 971.8, "PBE0": 977.2, "ωB97M-V": 978.3, "Hartree–Fock": 980.7, "MP2": 977.6, "CCSD(T)": 978.3, "ZBL": 987.5, "Kr–C": 1011.7, "Molière": 1138.9}, {"distance_Å": 0.5, "r²SCAN": 722.6, "LDA": 717.6, "PBE0": 722.3, "ωB97M-V": 723.3, "Hartree–Fock": 725.6, "MP2": 722.7, "CCSD(T)": 723.3, "ZBL": 733.8, "Kr–C": 752.9, "Molière": 877.9}, {"distance_Å": 0.6, "r²SCAN": 390.2, "LDA": 385.9, "PBE0": 389.7, "ωB97M-V": 390.3, "Hartree–Fock": 391.8, "MP2": 389.7, "CCSD(T)": 390.1, "ZBL": 426.3, "Kr–C": 437.3, "Molière": 542.0}, {"distance_Å": 0.7, "r²SCAN": 210.9, "LDA": 207.4, "PBE0": 210.5, "ωB97M-V": 210.8, "Hartree–Fock": 212.4, "MP2": 210.2, "CCSD(T)": 210.7, "ZBL": 260.8, "Kr–C": 267.0, "Molière": 346.6}, {"distance_Å": 0.8, "r²SCAN": 116.7, "LDA": 113.6, "PBE0": 116.4, "ωB97M-V": 116.5, "Hartree–Fock": 118.6, "MP2": 116.0, "CCSD(T)": 116.5, "ZBL": 165.8, "Kr–C": 169.4, "Molière": 226.9}, {"distance_Å": 0.9, "r²SCAN": 65.87, "LDA": 62.86, "PBE0": 65.65, "ωB97M-V": 65.69, "Hartree–Fock": 68.41, "MP2": 65.1, "CCSD(T)": 65.76, "ZBL": 108.6, "Kr–C": 110.8, "Molière": 151.1}, {"distance_Å": 1.0, "r²SCAN": 36.93, "LDA": 34.0, "PBE0": 36.84, "ωB97M-V": 36.85, "Hartree–Fock": 40.24, "MP2": 36.1, "CCSD(T)": 36.94, "ZBL": 72.83, "Kr–C": 74.1, "Molière": 101.9}, {"distance_Å": 1.1, "r²SCAN": 19.5, "LDA": 16.82, "PBE0": 19.66, "ωB97M-V": 19.71, "Hartree–Fock": 23.38, "MP2": 18.8, "CCSD(T)": 19.72, "ZBL": 49.84, "Kr–C": 50.49, "Molière": 69.46}, {"distance_Å": 1.2, "r²SCAN": 8.726, "LDA": 6.433, "PBE0": 8.96, "ωB97M-V": 9.037, "Hartree–Fock": 12.97, "MP2": 8.2, "CCSD(T)": 9.226, "ZBL": 34.69, "Kr–C": 34.89, "Molière": 47.73}, {"distance_Å": 1.3, "r²SCAN": 2.211, "LDA": -0.02, "PBE0": 2.51, "ωB97M-V": 2.559, "Hartree–Fock": 6.718, "MP2": 1.687, "CCSD(T)": 2.7, "ZBL": 24.53, "Kr–C": 24.39, "Molière": 33.04}, {"distance_Å": 1.4, "r²SCAN": -1.536, "LDA": -3.711, "PBE0": -1.177, "ωB97M-V": -1.157, "Hartree–Fock": 3.211, "MP2": -2.122, "CCSD(T)": -1.063, "ZBL": 17.59, "Kr–C": 17.21, "Molière": 23.0}, {"distance_Å": 1.5, "r²SCAN": -3.501, "LDA": -5.632, "PBE0": -3.094, "ωB97M-V": -3.111, "Hartree–Fock": 1.469, "MP2": -4.191, "CCSD(T)": -3.052, "ZBL": 12.77, "Kr–C": 12.23, "Molière": 16.1}], "closest_approach": {"about": "The turning point of a head-on collision with that energy in the centre-of-mass frame, by interpolating each method's energies.", "values": [{"energy_eV": 1, "distance_Å": {"r²SCAN": 1.326, "LDA": 1.28, "PBE0": 1.334, "ωB97M-V": 1.335, "MP2": 1.314, "CCSD(T)": 1.338, "ZBL": 2.447, "Kr–C": 2.277, "Molière": 2.314}, "formulas'_errors_in_%_of_r²SCAN's_distance": {"ZBL": 84.5, "Kr–C": 71.7, "Molière": 74.5}, "of_the_methods_but_Hartree–Fock": {"spread_in_%_of_r²SCAN's_distance": 4.4, "against_ZBL": "all stop the atoms closer together"}}, {"energy_eV": 3, "distance_Å": {"r²SCAN": 1.285, "LDA": 1.247, "PBE0": 1.29, "ωB97M-V": 1.291, "Hartree–Fock": 1.409, "MP2": 1.275, "CCSD(T)": 1.294, "ZBL": 2.005, "Kr–C": 1.928, "Molière": 1.986}, "formulas'_errors_in_%_of_r²SCAN's_distance": {"ZBL": 56.1, "Kr–C": 50.1, "Molière": 54.6}, "of_the_methods_but_Hartree–Fock": {"spread_in_%_of_r²SCAN's_distance": 3.7, "against_ZBL": "all stop the atoms closer together"}}, {"energy_eV": 10, "distance_Å": {"r²SCAN": 1.185, "LDA": 1.16, "PBE0": 1.188, "ωB97M-V": 1.189, "Hartree–Fock": 1.241, "MP2": 1.179, "CCSD(T)": 1.191, "ZBL": 1.579, "Kr–C": 1.56, "Molière": 1.635}, "formulas'_errors_in_%_of_r²SCAN's_distance": {"ZBL": 33.2, "Kr–C": 31.6, "Molière": 38.0}, "of_the_methods_but_Hartree–Fock": {"spread_in_%_of_r²SCAN's_distance": 2.6, "against_ZBL": "all stop the atoms closer together"}}, {"energy_eV": 30, "distance_Å": {"r²SCAN": 1.034, "LDA": 1.019, "PBE0": 1.034, "ωB97M-V": 1.034, "Hartree–Fock": 1.055, "MP2": 1.03, "CCSD(T)": 1.034, "ZBL": 1.241, "Kr–C": 1.242, "Molière": 1.326}, "formulas'_errors_in_%_of_r²SCAN's_distance": {"ZBL": 20.0, "Kr–C": 20.1, "Molière": 28.3}, "of_the_methods_but_Hartree–Fock": {"spread_in_%_of_r²SCAN's_distance": 1.5, "against_ZBL": "all stop the atoms closer together"}}, {"energy_eV": 100, "distance_Å": {"r²SCAN": 0.827, "LDA": 0.822, "PBE0": 0.826, "ωB97M-V": 0.827, "Hartree–Fock": 0.83, "MP2": 0.826, "CCSD(T)": 0.826, "ZBL": 0.92, "Kr–C": 0.925, "Molière": 1.005}, "formulas'_errors_in_%_of_r²SCAN's_distance": {"ZBL": 11.3, "Kr–C": 11.9, "Molière": 21.5}, "of_the_methods_but_Hartree–Fock": {"spread_in_%_of_r²SCAN's_distance": 0.6, "against_ZBL": "all stop the atoms closer together"}}, {"energy_eV": 300, "distance_Å": {"r²SCAN": 0.643, "LDA": 0.64, "PBE0": 0.642, "ωB97M-V": 0.643, "Hartree–Fock": 0.643, "MP2": 0.642, "CCSD(T)": 0.642, "ZBL": 0.671, "Kr–C": 0.676, "Molière": 0.734}, "formulas'_errors_in_%_of_r²SCAN's_distance": {"ZBL": 4.4, "Kr–C": 5.1, "Molière": 14.2}, "of_the_methods_but_Hartree–Fock": {"spread_in_%_of_r²SCAN's_distance": 0.3, "against_ZBL": "all stop the atoms closer together"}}, {"energy_eV": 1000, "distance_Å": {"r²SCAN": 0.4463, "LDA": 0.4454, "PBE0": 0.4462, "ωB97M-V": 0.4464, "Hartree–Fock": 0.4468, "MP2": 0.4463, "CCSD(T)": 0.4464, "ZBL": 0.448, "Kr–C": 0.4519, "Molière": 0.4746}, "formulas'_errors_in_%_of_r²SCAN's_distance": {"ZBL": 0.4, "Kr–C": 1.3, "Molière": 6.3}, "of_the_methods_but_Hartree–Fock": {"spread_in_%_of_r²SCAN's_distance": 0.2, "against_ZBL": "all stop the atoms closer together"}}, {"energy_eV": 3000, "distance_Å": {"r²SCAN": 0.2909, "LDA": 0.2905, "PBE0": 0.2908, "ωB97M-V": 0.2909, "Hartree–Fock": 0.291, "ZBL": 0.291, "Kr–C": 0.2918, "Molière": 0.2928}, "formulas'_errors_in_%_of_r²SCAN's_distance": {"ZBL": 0.1, "Kr–C": 0.3, "Molière": 0.7}, "of_the_methods_but_Hartree–Fock": {"spread_in_%_of_r²SCAN's_distance": 0.1, "against_ZBL": "all stop the atoms closer together"}}]}, "momentum_transfer_cross_section": {"about": "The classical scattering integral of 1 − cos θ over the impact area, at that energy in the centre-of-mass frame, by our own quadrature. A calculated curve counts only where it's positive, so the pair's attraction is left out. The nuclear stopping is the energy that the moving atom loses to one at rest, integrated over the impact area, and so is that area times half its loss in a head-on collision. It's for the elements' mean masses, and leaves out electronic stopping.", "values": [{"energy_eV": 100, "area_Å²": {"r²SCAN": 2.52, "LDA": 2.47, "PBE0": 2.51, "ωB97M-V": 2.51, "MP2": 2.5, "CCSD(T)": 2.51, "ZBL": 3.22, "Kr–C": 3.25, "Molière": 3.8}, "formulas'_errors_in_%_of_r²SCAN's_area": {"ZBL": 27.8, "Kr–C": 29.1, "Molière": 50.9}, "nuclear_stopping": {"O on Rh": {"energy_in_the_laboratory_eV": 116, "eV_Å²": {"r²SCAN": 67.7, "ZBL": 86.5}}, "Rh on O": {"energy_in_the_laboratory_eV": 743, "eV_Å²": {"r²SCAN": 435.0, "ZBL": 557.0}}}}, {"energy_eV": 300, "area_Å²": {"r²SCAN": 1.56, "LDA": 1.55, "PBE0": 1.56, "ωB97M-V": 1.56, "MP2": 1.56, "CCSD(T)": 1.56, "ZBL": 1.77, "Kr–C": 1.8, "Molière": 2.13}, "formulas'_errors_in_%_of_r²SCAN's_area": {"ZBL": 13.8, "Kr–C": 15.4, "Molière": 37.0}, "nuclear_stopping": {"O on Rh": {"energy_in_the_laboratory_eV": 347, "eV_Å²": {"r²SCAN": 126.0, "ZBL": 143.0}}, "Rh on O": {"energy_in_the_laboratory_eV": 2230, "eV_Å²": {"r²SCAN": 809.0, "ZBL": 921.0}}}}, {"energy_eV": 1000, "area_Å²": {"r²SCAN": 0.816, "LDA": 0.813, "PBE0": 0.816, "ωB97M-V": 0.816, "MP2": 0.816, "CCSD(T)": 0.816, "ZBL": 0.832, "Kr–C": 0.847, "Molière": 0.97}, "formulas'_errors_in_%_of_r²SCAN's_area": {"ZBL": 1.9, "Kr–C": 3.8, "Molière": 18.8}, "nuclear_stopping": {"O on Rh": {"energy_in_the_laboratory_eV": 1155, "eV_Å²": {"r²SCAN": 220.0, "ZBL": 224.0}}, "Rh on O": {"energy_in_the_laboratory_eV": 7432, "eV_Å²": {"r²SCAN": 1410.0, "ZBL": 1440.0}}}}, {"energy_eV": 3000, "area_Å²": {"r²SCAN": 0.373, "LDA": 0.372, "PBE0": 0.373, "ωB97M-V": 0.373, "ZBL": 0.373, "Kr–C": 0.378, "Molière": 0.4}, "formulas'_errors_in_%_of_r²SCAN's_area": {"ZBL": 0.1, "Kr–C": 1.4, "Molière": 7.2}, "nuclear_stopping": {"O on Rh": {"energy_in_the_laboratory_eV": 3466, "eV_Å²": {"r²SCAN": 301.0, "ZBL": 301.0}}, "Rh on O": {"energy_in_the_laboratory_eV": 22296, "eV_Å²": {"r²SCAN": 1940.0, "ZBL": 1940.0}}}}]}, "electronic_states": {"about": "In r²SCAN. The screening is the energy as a share of the bare nuclei's repulsion. The spin is the excess of electrons with one spin over those with the other, or 2S. Where S² is well over S(S + 1), the determinant mixes several spin states, and its spin needn't be the true ground state's. Other methods' spins are given where their lowest configuration's differs. A dipole is positive if the second atom's end is. The next configuration's energy is over the lowest's, and is given only where one that was run lies within 1 eV. It has to differ in its numbers of σ, π, δ or φ electrons, or of doubly filled orbitals.", "values": [{"distance_Å": 0.15, "screening": 0.34, "electrons": "23 σ, 22 π, 8 δ", "spin": 3, "S²": 3.77, "highest_filled_level_eV": -5.86, "dipole_D": -0.98, "starts_tried": 12}, {"distance_Å": 0.2, "screening": 0.265, "electrons": "23 σ, 22 π, 8 δ", "spin": 3, "S²": 3.75, "highest_filled_level_eV": -5.0, "dipole_D": 0.58, "next_configuration_eV": 0.61, "starts_tried": 11}, {"distance_Å": 0.25, "screening": 0.206, "electrons": "23 σ, 22 π, 8 δ", "spin": 3, "S²": 3.75, "highest_filled_level_eV": -5.01, "dipole_D": 1.07, "next_configuration_eV": 0.98, "starts_tried": 11}, {"distance_Å": 0.3, "screening": 0.161, "electrons": "23 σ, 22 π, 8 δ", "spin": 3, "S²": 3.75, "highest_filled_level_eV": -5.13, "dipole_D": 1.16, "starts_tried": 12}, {"distance_Å": 0.35, "screening": 0.128, "electrons": "23 σ, 22 π, 8 δ", "spin": 3, "S²": 3.75, "highest_filled_level_eV": -5.18, "dipole_D": 0.88, "starts_tried": 11}, {"distance_Å": 0.4, "screening": 0.103, "electrons": "23 σ, 22 π, 8 δ", "spin": 3, "S²": 3.76, "highest_filled_level_eV": -5.2, "dipole_D": 0.38, "starts_tried": 11}, {"distance_Å": 0.45, "screening": 0.0849, "electrons": "23 σ, 22 π, 8 δ", "spin": 3, "S²": 3.76, "highest_filled_level_eV": -5.23, "dipole_D": -0.45, "starts_tried": 11}, {"distance_Å": 0.5, "screening": 0.0697, "electrons": "23 σ, 22 π, 8 δ", "spin": 3, "S²": 3.76, "highest_filled_level_eV": -4.79, "dipole_D": -1.16, "starts_tried": 12}, {"distance_Å": 0.6, "screening": 0.0452, "electrons": "24 σ, 21 π, 8 δ", "spin": 1, "S²": 0.78, "highest_filled_level_eV": -4.31, "dipole_D": -3.15, "spin_in_other_methods": {"Hartree–Fock": 3}, "next_configuration_eV": 0.09, "starts_tried": 11}, {"distance_Å": 0.7, "screening": 0.0285, "electrons": "24 σ, 21 π, 8 δ", "spin": 1, "S²": 0.77, "highest_filled_level_eV": -4.0, "dipole_D": -3.38, "spin_in_other_methods": {"Hartree–Fock": 3}, "next_configuration_eV": 0.36, "starts_tried": 11}, {"distance_Å": 0.8, "screening": 0.018, "electrons": "24 σ, 21 π, 8 δ", "spin": 1, "S²": 0.76, "highest_filled_level_eV": -3.85, "dipole_D": -3.59, "spin_in_other_methods": {"Hartree–Fock": 3}, "next_configuration_eV": 0.41, "starts_tried": 11}, {"distance_Å": 0.9, "screening": 0.0114, "electrons": "24 σ, 21 π, 8 δ", "spin": 1, "S²": 0.76, "highest_filled_level_eV": -3.85, "dipole_D": -3.61, "spin_in_other_methods": {"Hartree–Fock": 3}, "next_configuration_eV": 0.3, "starts_tried": 11}, {"distance_Å": 1.0, "screening": 0.00712, "electrons": "24 σ, 21 π, 8 δ", "spin": 1, "S²": 0.75, "highest_filled_level_eV": -4.05, "dipole_D": -3.3, "spin_in_other_methods": {"Hartree–Fock": 3}, "next_configuration_eV": 0.1, "starts_tried": 12}, {"distance_Å": 1.1, "screening": 0.00414, "electrons": "23 σ, 22 π, 8 δ", "spin": 3, "S²": 3.75, "highest_filled_level_eV": -4.15, "dipole_D": -1.63, "spin_in_other_methods": {"LDA": 1, "ωB97M-V": 1, "MP2": 1, "CCSD(T)": 1}, "next_configuration_eV": 0.18, "starts_tried": 11}, {"distance_Å": 1.2, "screening": 0.00202, "electrons": "23 σ, 22 π, 8 δ", "spin": 3, "S²": 3.75, "highest_filled_level_eV": -4.48, "dipole_D": -0.84, "spin_in_other_methods": {"MP2": 1}, "next_configuration_eV": 0.52, "starts_tried": 29}, {"distance_Å": 1.3, "screening": 0.000554, "electrons": "23 σ, 22 π, 8 δ", "spin": 3, "S²": 3.75, "highest_filled_level_eV": -4.92, "dipole_D": 0.07, "next_configuration_eV": 0.83, "starts_tried": 36}, {"distance_Å": 1.4, "screening": -0.000415, "electrons": "23 σ, 22 π, 8 δ", "spin": 3, "S²": 3.75, "highest_filled_level_eV": -5.36, "dipole_D": 0.97, "starts_tried": 36}, {"distance_Å": 1.5, "screening": -0.00101, "electrons": "23 σ, 22 π, 8 δ", "spin": 3, "S²": 3.76, "highest_filled_level_eV": -5.52, "dipole_D": 1.82, "starts_tried": 39}]}, "convergence_with_the_basis": [{"distance_Å": 0.3, "r²SCAN_eV": {"double_zeta": 2796.0, "triple_zeta": 2783.3, "quadruple_zeta": 2782.1}, "triple_over_quadruple_in_%": 0.0}, {"distance_Å": 0.6, "r²SCAN_eV": {"double_zeta": 395.8, "triple_zeta": 390.2, "quadruple_zeta": 389.3}, "triple_over_quadruple_in_%": 0.2}, {"distance_Å": 1.0, "r²SCAN_eV": {"double_zeta": 38.16, "triple_zeta": 36.93, "quadruple_zeta": 36.75}, "triple_over_quadruple_in_%": 0.5}, {"distance_Å": 1.3, "r²SCAN_eV": {"double_zeta": 2.474, "triple_zeta": 2.211, "quadruple_zeta": 2.2}, "triple_over_quadruple_in_%": 0.5}], "against_VASP": {"about": "How close VASP's PAW files can come. These are other runs than those above: r²SCAN without spin and with Fermi smearing of 0.3 eV, for the pair and its atoms, so that both codes treat spin and occupations alike. The values are free energies. VASP had its PBE-made files, a cubic box of 11 Å and the stated cutoff. Its error is against PySCF with all electrons, and includes those of its frozen cores, its overlapping spheres, its cutoff and its box, and that of PySCF's basis. The box's reached 3.5% in tests with Cs, at 3 eV. VASP's error is given as a percentage only where the all-electron repulsion is over 3 eV. A null is a run that didn't converge or finish, as VASP's may not where its spheres overlap far.", "values": [{"distance_Å": 0.8, "all_electrons_eV": 114.4, "VASP_eV": {"O and Rh at 400 eV": 102.8, "O and Rh_pv at 400 eV": 153.6, "O_h_GW and Rh_sv_GW at 900 eV": 123.8}, "error_in_%": {"O and Rh at 400 eV": -10.2, "O and Rh_pv at 400 eV": 34.2, "O_h_GW and Rh_sv_GW at 900 eV": 8.2}}, {"distance_Å": 0.9, "all_electrons_eV": 63.53, "VASP_eV": {"O and Rh at 400 eV": 62.94, "O and Rh_pv at 400 eV": 87.49, "O_h_GW and Rh_sv_GW at 900 eV": 67.08}, "error_in_%": {"O and Rh at 400 eV": -0.9, "O and Rh_pv at 400 eV": 37.7, "O_h_GW and Rh_sv_GW at 900 eV": 5.6}}, {"distance_Å": 1.0, "all_electrons_eV": 34.6, "VASP_eV": {"O and Rh at 400 eV": 36.66, "O and Rh_pv at 400 eV": 47.27, "O_h_GW and Rh_sv_GW at 900 eV": 36.18}, "error_in_%": {"O and Rh at 400 eV": 6.0, "O and Rh_pv at 400 eV": 36.6, "O_h_GW and Rh_sv_GW at 900 eV": 4.6}}, {"distance_Å": 1.1, "all_electrons_eV": 17.37, "VASP_eV": {"O and Rh at 400 eV": 19.02, "O and Rh_pv at 400 eV": 23.16, "O_h_GW and Rh_sv_GW at 900 eV": 18.13}, "error_in_%": {"O and Rh at 400 eV": 9.6, "O and Rh_pv at 400 eV": 33.4, "O_h_GW and Rh_sv_GW at 900 eV": 4.4}}, {"distance_Å": 1.2, "all_electrons_eV": 6.871, "VASP_eV": {"O and Rh at 400 eV": 7.677, "O and Rh_pv at 400 eV": 9.213, "O_h_GW and Rh_sv_GW at 900 eV": 7.205}, "error_in_%": {"O and Rh at 400 eV": 11.7, "O and Rh_pv at 400 eV": 34.1, "O_h_GW and Rh_sv_GW at 900 eV": 4.9}}, {"distance_Å": 1.3, "all_electrons_eV": 0.538, "VASP_eV": {"O and Rh at 400 eV": 0.832, "O and Rh_pv at 400 eV": 1.447, "O_h_GW and Rh_sv_GW at 900 eV": 0.682}}, {"distance_Å": 1.4, "all_electrons_eV": -3.135, "VASP_eV": {"O and Rh at 400 eV": -3.025, "O and Rh_pv at 400 eV": -2.758, "O_h_GW and Rh_sv_GW at 900 eV": -3.066}}, {"distance_Å": 1.5, "all_electrons_eV": -5.103, "VASP_eV": {"O and Rh at 400 eV": -5.041, "O and Rh_pv at 400 eV": -4.929, "O_h_GW and Rh_sv_GW at 900 eV": -5.066}}, {"distance_Å": 1.6, "all_electrons_eV": -5.997, "VASP_eV": {"O and Rh at 400 eV": -5.954, "O and Rh_pv at 400 eV": -5.911, "O_h_GW and Rh_sv_GW at 900 eV": -5.973}}, {"distance_Å": 1.8, "all_electrons_eV": -6.094, "VASP_eV": {"O and Rh at 400 eV": -6.084, "O and Rh_pv at 400 eV": -6.06, "O_h_GW and Rh_sv_GW at 900 eV": -6.08}}, {"distance_Å": 2.0, "all_electrons_eV": -5.295, "VASP_eV": {"O and Rh at 400 eV": -5.306, "O and Rh_pv at 400 eV": -5.276, "O_h_GW and Rh_sv_GW at 900 eV": -5.283}}]}, "run_times": ["a free atom's levels in PySCF, in r²SCAN and then Hartree–Fock, to choose its frozen core, 2 runs (1 atoms): 2 to 23 s each on 16 vCPUs (AMD EPYC).", "all-electron runs of a free atom in PySCF: a search of its configurations in r²SCAN, and then LDA, PBE0, ωB97M-V, Hartree–Fock, MP2 and CCSD(T), 2 runs (1 atoms): 7 to 180 s each on 16 vCPUs (AMD EPYC).", "all-electron runs of the pair at each distance in PySCF: a search of its configurations in r²SCAN, and then LDA, PBE0, ωB97M-V, Hartree–Fock, MP2 and CCSD(T) (2 atoms): 2,755 s on 32 vCPUs (AMD EPYC).", "a search of the pair's configurations, in all-electron Hartree–Fock in PySCF (2 atoms): 468 s on 16 vCPUs (AMD EPYC).", "all-electron runs of a free atom in PySCF, from each high-spin filling of its s and d orbitals: r²SCAN, LDA, PBE0, ωB97M-V, Hartree–Fock, MP2 and CCSD(T) (1 atoms): 327 s on 16 vCPUs (Intel Xeon).", "all-electron r²SCAN single points without spin in PySCF, of the pair and its atoms (2 atoms): 114 s on 16 vCPUs (AMD EPYC)."]}